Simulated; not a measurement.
{"step": "CCO* → C2* + O*", "face": "Mo(111)", "about": "Part of a network of reactions for the thermal atomic layer deposition of Mo on itself. The slab was cut from the crystal at rev-vdW-DF2's lattice (a = 3.149 Å), and is 9.7 Å thick, with its lowest 50% of atoms held. In rev-vdW-DF2 its surface energy is 8% above that of the lowest face that was tried, (110). In rev-vdW-DF2's tests of this slab with Cl, CO and an adatom, a finer k-mesh than the energies' moved an energy of adsorption by up to 0.03 eV (1.5%), a wider cell (where the site was the same) by 0.010 eV (0.6%), and more held layers by 0.06 eV (3.7%), where the percentages are of those energies' mean size.", "method": "Plane-wave PAW DFT in our DFT code. rev-vdW-DF2 made the structures and vibrations, from starts that learned potentials proposed, and r²SCAN+rVV10, optB88-vdW and RPBE are single points on those structures. optB88-vdW is close kin to rev-vdW-DF2, so their agreement shows little, and RPBE has no dispersion, so it binds large fragments too weakly. A star marks what is adsorbed. Each fragment is alone in its cell on a clean face, where a film that grows is crowded and rough. Energies are electronic, with no zero-point energy unless they say so. The slab is Mo84, with its lowest 42 atoms held, in a cell of 1.20 nm² by 25 Å, with a dipole correction. Its k-mesh is 2×2 shifted for structures and 3×3 shifted for energies, which are extrapolated from a Gaussian smearing of 0.2 eV. Each energy had a search for lower electronic states. rev-vdW-DF2's also tested for a magnet, and the other methods have spin only where it found one. Wavenumbers are with the slab held still, so by the reduced mass the stretch of a bond to one of its atoms is too low, by up to about half where that atom is much the lighter. Reactants and products are each at their lowest found, and apart, from runs that aren't among those timed here. Atoms count as bonded within 1.22 times the sum of their covalent radii plus 0.1 Å, and hollows of different stacking aren't told apart.", "search": "The learned potential PET-MAD began 18 scans and 40 guesses with the bonds half made, and refined the lowest, which it also tried at 24 other places. Another learned potential climbed from 32 copies of the lowest tops. DFT tried 4 of the lowest paths, and a lower one may exist. Moves between sites and conformers are taken to be faster than the step. One calculator jumped between all these structures, which is the likely cause of any warning on its trajectory's energy.", "known_errors": ["Against 15 barriers of small molecules on Ru, Rh, Ir and NiAl, derived from measurements (three are those of functionals that match molecular beams, one of them RPBE), the mean absolute error was 0.41 eV (46% of the mean size) in rev-vdW-DF2, 0.50 (55%) in r²SCAN+rVV10, 0.35 (39%) in optB88-vdW and 0.16 (18%) in RPBE. On average rev-vdW-DF2 put the 7 from the gas 0.56 eV (77%) too low, the 5 splittings on the surface 0.29 eV (31%) too low and the 3 recombinations 0.28 eV (22%) too high. In rev-vdW-DF2, 29 differences between them of over 0.2 eV (0.87 on average) were 58% off, and 86% had the right sign. So rev-vdW-DF2 missed our pass mark (0.2 eV and 25%, with differences under 50% off and 85% right in sign). RPBE met it. Trends between faces are barely tested. No measured case had a halogen, a precursor or a large ligand, or was on Mo or a silicide.", "No measured case had B, Si, P, a bare cluster or a C–C scission, and the error in an energy of formation grows with each atom.", "A random 162 steps were searched again on PET-MAD alone, about three times as hard and from another seed. In rev-vdW-DF2 its top was over 0.1 eV lower (about 14% of a typical barrier) in 24, and that much higher in 11. Only 10 of the lower ones were converged saddles that lead to the products, and those were at most 0.5 eV lower.", "As a test of the program alone, VASP made r²SCAN+rVV10 single points on the same structures for 1099 steps of smaller fragments without spin. Its barriers differed from our DFT code's by a mean 0.004 eV (0.6% of their mean size), and by at most 0.03."], "outcome": "The top is a saddle that was converged on DFT's forces, with a negative curvature along its mode. DFT relaxations from its two sides gave the structures before and after it. Those could stop at 0.05 eV/Å, so either may be a shelf and no true minimum.", "top_above_the_reactants_eV": {"rev-vdW-DF2": 0.66, "r²SCAN+rVV10": 0.64, "optB88-vdW": 0.63, "RPBE": 0.75, "range": "0.12 eV, 18% of their mean size (0.03 eV without RPBE)"}, "reaction_energy_eV": {"rev-vdW-DF2": -1.1, "r²SCAN+rVV10": -1.18, "optB88-vdW": -1.12, "RPBE": -0.87, "range": "0.31 eV, 29% of their mean size (0.08 eV without RPBE)", "signs": "agree"}, "rates": {"about": "By transition-state theory, at kT/h over the highest in free energy of the top and the two sides, with no tunnelling, diffusion or count of equivalent paths. Where two fragments meet, a constant is per site, and is to be multiplied by both coverages. The adsorbate's atoms vibrate harmonically on a rigid slab, with imaginary modes and those under 50 cm⁻¹ raised to that, which understates the entropy of what is loosely bound.", "°C": [200, 300, 400], "forward": {"rev-vdW-DF2_zero_point_change_to_the_top_eV": -0.05, "rev-vdW-DF2_prefactor_over_the_top_at_300_°C_per_s": "1.0e+13", "log10_rate_constant_per_s": {"rev-vdW-DF2": [6.5, 7.6, 8.5], "r²SCAN+rVV10": [6.6, 7.8, 8.6], "optB88-vdW": [6.7, 7.9, 8.7], "RPBE": [5.5, 6.8, 7.8], "range": [1.2, 1.1, 0.9], "range_without_RPBE": [0.2, 0.3, 0.2]}}, "backward": {"rev-vdW-DF2_zero_point_change_to_the_top_eV": -0.01, "rev-vdW-DF2_prefactor_over_the_top_at_300_°C_per_s": "7.8e+12", "log10_rate_constant_per_s": {"rev-vdW-DF2": [-5.8, -2.5, -0.2], "r²SCAN+rVV10": [-6.4, -3.0, -0.7], "optB88-vdW": [-5.7, -2.5, -0.2], "RPBE": [-4.3, -1.2, 0.9], "range": [2.1, 1.8, 1.6], "range_without_RPBE": [0.7, 0.5, 0.5]}}}, "in_rev-vdW-DF2": {"apart": {"CCO*": "C to 4 Mo (×2); O to 1 Mo", "C2*": "C to 4 Mo (×2)", "O*": "O to 4 Mo"}, "along_the_path": {"before": {"eV_against_the_top_on_the_structures_mesh": -0.65, "parting_C2–O3_Å": 1.35, "bonded": "C to 4 Mo (×2); O to 1 Mo"}, "top": {"eV_against_the_top_on_the_structures_mesh": 0.0, "parting_C2–O3_Å": 1.7, "bonded": "C to 4 Mo (×2); O to 2 Mo"}, "after": {"eV_against_the_top_on_the_structures_mesh": -1.51, "parting_C2–O3_Å": 2.83, "bonded": "C to 4 Mo (×2); O to 2 Mo"}}, "at_the_top": {"bonds_to_the_slab_Å": {"C1–Mo(s)": [2.12, 2.22, 2.23, 2.24], "C2–Mo(s)": [2.22, 2.28, 2.4, 2.51], "O3–Mo(s)": [2.02, 2.19]}, "own_bonds_Å": {"C1–C2": 1.4, "C2–O3": 1.7}, "bader_charge_e": -2.18, "bader_charges_e": {"C1": -0.86, "C2": -0.41, "O3": -0.92}, "work_function_eV": {"clean": 4.27, "with_it": 4.42}, "d_band_centre_of_the_bonded_atoms_when_clean_eV": -0.17, "largest_move_of_a_slab_atom_Å": 0.15, "wavenumbers_cm-1": "443i 182 286 385 427 468 493 582 1192", "structure_Å": "C1 0.00 0.00 0.45; C2 -1.15 -0.79 0.59; O3 -0.64 -2.31 1.15; Mo(s) -0.57 -0.76 -1.56; Mo(s) 1.19 1.33 -0.69; Mo(s) -1.43 1.65 0.05; Mo(s) 1.88 -1.16 0.04; Mo(s) -3.16 -0.28 -0.64; Mo(s) -2.29 -2.68 0.03; Mo(s) 0.26 -3.23 -0.61"}}, "run_times": ["a search for a fragment's poses with the learned potential PET-MAD (87 atoms): 347 s on 16 vCPUs (AMD EPYC).", "a search for a step's saddles with the learned potential PET-MAD (87 atoms): 456 s on 16 vCPUs (AMD EPYC).", "rev-vdW-DF2 search for a saddle and its ends in our DFT code, with the learned potential PET-MAD choosing the steps, 2 runs (87 atoms): 1,293 to 1,638 s each on 16 vCPUs (Intel Xeon).", "rev-vdW-DF2 relaxation of a slab in our DFT code (84 atoms): 71 s on 16 vCPUs (Intel Xeon).", "rev-vdW-DF2 single point on a slab in our DFT code, with a search for lower electronic states, 3 runs (84 to 87 atoms): 55 to 1,402 s each on 16 vCPUs (AMD EPYC, Intel Xeon).", "r²SCAN+rVV10 single point on a slab in our DFT code, with a search for lower electronic states, 2 runs (84 to 87 atoms): 183 to 500 s each on 16 vCPUs (AMD EPYC, Intel Xeon).", "optB88-vdW single point on a slab in our DFT code, with a search for lower electronic states, 2 runs (84 to 87 atoms): 81 to 292 s each on 16 vCPUs (Intel Xeon).", "RPBE single point on a slab in our DFT code, with a search for lower electronic states, 2 runs (84 to 87 atoms): 168 to 258 s each on 16 vCPUs (Intel Xeon).", "searches for saddles and their ends with a learned potential, and not DFT (87 atoms): 14 s on one shared H100.", "rev-vdW-DF2 force constants of an adsorbate by finite differences in our DFT code (87 atoms): 1,143 s on 16 vCPUs (Intel Xeon)."]}